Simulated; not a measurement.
{"formula": "BaCu2GeSe4", "space_group": "P3_121", "property": "effective masses", "method": {"name": "r²SCAN+rVV10 without spin–orbit coupling or phonons, as the bare bands' conductivity masses, averaged over each edge's carriers at 300 K", "program": "The DFT code and BoltzTraP2 26.3.1"}, "notes": ["A carrier's mass is the harmonic mean over directions.", "The distance to the next band is the least at one k-point, among the states within 0.1 eV of the edge.", "The remaining notes are on the crystal's structure and ground state.", "r²SCAN+rVV10 puts Cu's and Ag's filled d levels too high, so such a compound's gap is typically 0.6 to 1.1 eV too narrow, and can close."], "caution": "Some of these results are doubtful; see the notes after them.", "values": {"electron_mass_mₑ": 0.15, "electron_masses_by_direction_mₑ": {"in the ab plane": 0.14, "along c": 0.17}, "electron_density_of_states_mass_mₑ": 0.14, "effective_density_of_conduction_states_at_300_K_per_cm3": 1.3e+18, "conduction_bottom_at": "Γ", "distance_to_the_next_conduction_band_eV": 0.63, "hole_mass_mₑ": 0.91, "hole_masses_by_direction_mₑ": {"in the ab plane": 0.7, "along c": 2.2}, "hole_density_of_states_mass_mₑ": 1.2, "effective_density_of_valence_states_at_300_K_per_cm3": 3.2e+19, "valence_top_at": "Γ", "distance_to_the_next_valence_band_eV": 0.0}, "structure": {"cell": {"a": 6.493, "c": 16.159}, "sites": [["Ba", "3a", 0.4508, 0, "1/3"], ["Cu", "6c", 0.0752, 0.4289, 0.4217], ["Ge", "3b", 0.2866, 0, "5/6"], ["Se", "6c", 0.0372, 0.5317, 0.0517], ["Se", "6c", 0.1054, 0.7706, 0.4965]], "relaxed_in": "r²SCAN+rVV10", "starting_structure": "a calculated one from the Materials Project"}, "ground_state": {"method": "r²SCAN+rVV10", "program": "dft", "energy_above_hull_meV_per_atom": 10, "magnetic_order": "none"}, "notes_on_the_results": {"notes": ["The gap of these bands, 0.86 eV, is well under HSE06's with spin–orbit coupling, 1.63, so a light band's mass is probably too light."], "on_the_method": {"known_error": "These bands' gap is far from HSE06's, which our tests don't cover, and a light band's mass can then be off by a factor of two or more."}}, "run_times": {"this_property": ["r²SCAN+rVV10 single point with band energies, 7 runs (24 atoms, 50 k-points): from 19 s (bands at 1 k-point) to 3.0 min (bands at 320 k-points) on 16 vCPUs (AMD EPYC), summing to 11 min.", "BoltzTraP2, band interpolation and Boltzmann transport (24 atoms, 8 bands, 278 irreducible k-points): 11 s on 4 vCPUs (AMD EPYC).", "Together these used 3.0 vCPU-hours."]}}